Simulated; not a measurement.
{"formula": "YAuGa", "space_group": "C2/m", "property": "Mössbauer parameters", "of": {"nucleus": "197Au"}, "method": {"name": "r²SCAN", "program": "dft", "known_error": "Those of linear gold(I) were 11 to 38% too small, and those of square-planar gold(III) up to 1.9 mm/s off, most of all where the measured one is near zero."}, "notes": ["Spin–orbit coupling is left out, which can move the gradients at and beside Au. In our tests it moved some heavy elements' by next to nothing, and Bi's in Bi₂Se₃ by over half.", "The line was fitted to shifts from −1.47 to +2.45 mm/s, so one outside that range may be further off."], "caution": "The crystal's structure or ground state is in some doubt; see the notes after the results.", "structure": {"cell": {"a": 10.456, "b": 4.459, "c": 7.13, "beta": 131.86}, "sites": [["Y", "4i", 0.0371, 0, 0.297], ["Au", "4i", 0.3229, 0, 0.2831], ["Ga", "4i", 0.3422, 0, 0.8945]], "relaxed_in": "r²SCAN", "starting_structure": "a calculated one from the Materials Project"}, "values": {"sites": {"Au": {"isomer_shift_mm_per_s": null, "quadrupole_splitting_mm_per_s": 2.46, "Vzz_1e21_V_per_m2": 23.2, "asymmetry": 0.09, "Vzz_axis": "along c"}}}, "ground_state": {"method": "r²SCAN", "program": "dft", "energy_above_hull_meV_per_atom": 31, "magnetic_order": "none"}, "notes_on_the_results": {"notes": ["The parameters are for atoms at rest. Velocities are for the γ ray of 77.3 keV. The splitting has the sign of eQVzz, for the ground level's tabulated quadrupole moment Q of +547 mb (Stone, IAEA, INDC(NDS)-0833, 2021).", "At Au the isomer shift comes out as +4.34 mm/s.", "By Löwdin's projections in the DFT code, Au's d orbitals hold 9.54 electrons, and dxy + dx²−y² − (dxz + dyz)/2 − dz² is −0.03, with z along the axis of Vzz. These counts move charge from anions to cations, so they compare only between sites with like neighbours, and to about 0.03 electron. A positive imbalance makes Vzz more positive, but uneven p orbitals, which aren't counted, often outweigh it.", "The isomer shift is against a source in Pt, from the density at the nucleus by a straight line that is fitted to the measured shifts of 12 sites. It misses those by nearly a fifth of their range, so the shift isn't given as a value.", "The remaining notes are on the crystal's structure and ground state.", "The crystal lies 31 meV per atom above another structure of this formula, one built by analogy with a form of CeAgGa, in space group Imm2."]}, "run_times": {"this_property": ["r²SCAN single point with electric field gradients (6 atoms, 3,240 k-points): 18 s on 16 vCPUs (Intel Xeon).", "r²SCAN single point with electric field gradients on a coarser k-mesh as a check (6 atoms, 1,512 k-points): 44 s on 4 vCPUs (Intel Xeon).", "r²SCAN single point (6 atoms, 768 k-points): 32 s on 4 vCPUs (AMD EPYC).", "Together these used 9.9 vCPU-minutes."]}}